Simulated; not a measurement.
{"formula": "CoMn3O8", "space_group": "R-3m", "property": "Bader charges", "method": {"name": "r²SCAN+U (U = 2.3 eV on Co and 1.7 eV on Mn), with Bader's analysis of the density", "program": "our DFT code", "known_error": "In our tests on over 100 crystals, our DFT code's and VASP's mean charges of an element differed by 0.01 e in the median, and by about 0.3 e at most, in perchlorates, where our DFT code's match a calculation with all the electrons."}, "notes": ["A Bader charge is not an oxidation state: in a salt it's usually smaller, and in an alloy it also counts how the atoms share the space.", "Our own script averages the atoms' charges, and gives any maximum of the density on a bond between two like atoms of a non-metal or metalloid to those atoms.", "The remaining notes are on the crystal's structure and ground state.", "In our tests on oxides, the gap in r²SCAN with a U missed measured ones by 0.5 eV on average, and was about as often too wide as too narrow.", "r²SCAN+U can choose the wrong magnetic order, or give one to a crystal that really has none."], "structure": {"cell": {"a": 5.716, "c": 13.692}, "sites": [["Co", "3a", 0, 0, 0], ["Mn", "9d", 0.5, 0, 0.5], ["O", "6c", 0, 0, 0.2367], ["O", "18h", 0.1468, 0.8532, 0.0869]], "relaxed_in": "r²SCAN+U (U = 2.3 eV on Co and 1.7 eV on Mn)", "starting_structure": "a calculated one from the Alexandria database"}, "values": {"mean_charges_e": {"Co": 1.66, "Mn": 1.99, "O": -0.95}, "mean_basin_volumes_Å3": {"Co": 6.7, "Mn": 6.8, "O": 12.8}}, "ground_state": {"method": "r²SCAN+U", "program": "our DFT code", "energy_above_hull_meV_per_atom": 117, "magnetic_order": "ferromagnetic"}, "notes_on_the_results": {"notes": ["The remaining notes are on the crystal's structure and ground state.", "Another structure of this formula, one from the Materials Project in space group R-3m too but with its atoms arranged differently, lies 25 meV per atom below the crystal."]}, "run_times": {"this_property": ["Our DFT code, r²SCAN+U single point with Bader charges (12 atoms, 400 k-points, spin-polarised): 41 s on 4 vCPUs (Intel Xeon)."]}}